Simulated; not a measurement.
{"formula": "Fe4Pd4Pt", "space_group": "I4/mmm", "property": "magnetic moments under pressure", "method": {"name": "r²SCAN, from cells of slightly less and more volume with the shape and atoms relaxed, at 0 K", "program": "dft", "known_error": "In our tests of r²SCAN on three strongly magnetic metals, the net moment's fall with pressure was within 12% of the measured one in two of them, but three times too small in YFe₂, and in 29 crystals whose d ln m/d ln V was 1 or more, another meta-GGA found no magnetic order in half, and typically differed by a factor of two in the rest."}, "notes": ["The values leave out spin–orbit coupling.", "The remaining notes are on the crystal's structure and ground state.", "r²SCAN puts the magnetic metals Cr, Fe and Co too low in energy beside many of their compounds, so one that has been made can seem unstable, most of all where that element is among its competing phases.", "r²SCAN can give a metal moments that are too large, or that the real one lacks, and can choose the wrong order."], "caution": "Some of these results are doubtful; see the notes after them.", "values": {"log_moment_slope_with_log_volume": 0.38, "hydrostatic_bulk_modulus_GPa": 183}, "structure": {"cell": {"a": 7.912, "c": 4.01}, "sites": [["Fe", "8i", 0.3375, 0, 0], ["Pd", "8h", 0.3291, 0.3291, 0], ["Pt", "2a", 0, 0, 0]], "relaxed_in": "r²SCAN", "starting_structure": "a calculated one from the Alexandria database"}, "ground_state": {"method": "r²SCAN", "program": "dft", "energy_above_hull_meV_per_atom": 65, "magnetic_order": "ferromagnetic"}, "notes_on_the_results": {"notes": ["With 2% less and more volume (steps of 0.02 in ln V), and the shape and atoms relaxed, in the same magnetic order, the pressure changes by +3.87 and −3.47 GPa, which is a bulk modulus of 183 GPa. Each 1% of volume changes a by 0.28% and c by 0.45%.", "The integral of the spin density's size, which is 1.77 μB per atom, changes by −0.73% when squeezed and by +0.79% when stretched, so d ln m/d ln V is 0.38. The net moment changes by −0.096 and +0.112 μB per formula unit.", "Its elastic constants didn't settle whether the structure is mechanically stable, and these results are for it with its symmetry kept."]}, "run_times": {"this_property": ["r²SCAN relaxation in a fixed cell, 7 runs (9 atoms, 768 k-points, spin-polarised): from 7 s (1 step) to 53 s (3 steps) on 16 vCPUs, summing to 3.1 min."]}}